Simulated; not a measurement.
{"material": "amorphous Hf₆₃Si₂₀La₁₇ oxide", "family": "amorphous high-κ oxides", "design": {"base": "Hf", "second": "La", "second_percent": 17, "third": "Si", "third_percent": 20, "fourth": null, "fourth_percent": 0, "nitrogen": 0}, "nominal_atomic_percent": {"Hf": 21.61, "La": 5.83, "O": 65.69, "Si": 6.86}, "method": "The learned potential PET-MAD-S 1.6 cooled 6 melts of about 102 atoms (starting temperature 4000 to 4400 K) at 89 to 98 K/ps, with its pressure corrected to DFT's, to 45% of their starting temperature, and then to 300 K in a few ps. r²SCAN+rVV10 then relaxed each glass's atoms and volume at 0 K. Springs kept the hot anions from pairing. So fast a quench leaves more disorder than a real glass has, and the composition may really crystallise or unmix. VASP then calculated the cells in r²SCAN+rVV10 at one k-point, without spin. A cell counts as relaxed if no force is over 0.15 eV/Å. A learned potential proposes how the ions follow a strain or a field, and directions in which it slides are pinned. That can leave one cell's modulus a fifth too high. The moduli are Voigt's averages, an upper bound. Neighbours are counted within 1.32 times the cation's usual distance to its three nearest anions, and their means are over the cations. The mean bond length averages each kind of bond's median. The formation energy is from the elements' crystals and molecules, whose runs had their own cutoff and k-meshes, with no correction. The electrons' responses are plain r²SCAN's. The spectrum is of independent electrons on a finer mesh, with the empty bands raised by HSE06's shift. Tauc's line is fitted where α is 30,000 to 200,000 per cm, and no gap is given where it ends well below the cells' lowest transitions. The index is at 633 nm, from ε∞ in a finite field, with that spectrum's dispersion.", "check_against_measurements": {"summary": "Against measurements on dense films and bulk glasses of oxides and oxynitrides, this method's mean error, and its root-mean-square error in a change, were: density 1% low and 5% (45 cases); Young's modulus 18% low and 21% (29 cases); index 1% high and 3% (34 cases); dielectric constant κ 3% low and 37% (76 cases); Tauc gap 13% low and 23% (31 cases, and 1 with no value). Over amorphous materials of all sorts, they were 1% high and 2% for 50 bond lengths, and 1% high and 13% for 53 coordination numbers. No formation energy or thermal conductivity was compared.", "properties": {"density": {"bar": "met", "least_change_taken_as_resolved": "12%"}, "Young's modulus": {"bar": "missed, with an error in a change of 21% (23% among films), against a bar of 11% and 64% for predicting no change", "least_change_taken_as_resolved": "26%"}, "refractive index": {"bar": "missed, with an error in a change of 4.1% among films, against a bar of 3.5% and 19% for predicting no change", "least_change_taken_as_resolved": "7%"}, "dielectric constant κ": {"bar": "missed, with an error in a change of 37% (45% among films), against a bar of 15% and 90% for predicting no change", "least_change_taken_as_resolved": "57%"}, "Tauc gap": {"bar": "missed, with an error in a change of 23%, against a bar of 9% and 39% for predicting no change", "least_change_taken_as_resolved": "26%"}, "mean bond length": {"bar": "missed, with an error in a change of 2.7% among films, against a bar of 2% and 22% for predicting no change", "least_change_taken_as_resolved": "4%"}, "mean coordination number": {"bar": "missed, with an error in a change of 13% (15% among films), against a bar of 10% and 69% for predicting no change", "least_change_taken_as_resolved": "17%"}}}, "density_g_per_cm3": {"mean": 7.573, "standard_error": 0.072, "cells": 6}, "youngs_modulus_gpa": {"mean": 125.063, "standard_error": 6.735, "cells": 6}, "refractive_index": {"mean": 1.981, "standard_error": 0.008, "cells": 4}, "static_dielectric_constant": {"mean": 16.833, "standard_error": 0.667, "cells": 4}, "tauc_gap_ev": {"mean": 5.734, "standard_error": 0.08, "cells": 4}, "mean_coordination": {"mean": 6.119, "standard_error": 0.076, "cells": 6}, "mean_bond_length_angstrom": {"mean": 2.134, "standard_error": 0.004, "cells": 6}, "formation_energy_ev_per_atom": {"mean": -3.596, "standard_error": 0.008, "cells": 6}, "reuss_lower_bound_on_youngs_modulus_gpa": 115.778, "neighbours": {"Hf": {"O": {"number": 6.379, "median_distance_angstrom": 2.108}}, "La": {"O": {"number": 7.528, "median_distance_angstrom": 2.531}}, "O": {"Hf": {"number": 2.095, "median_distance_angstrom": 2.108}, "La": {"number": 0.674, "median_distance_angstrom": 2.531}, "Si": {"number": 0.428, "median_distance_angstrom": 1.633}}, "Si": {"O": {"number": 4.095, "median_distance_angstrom": 1.633}}}, "spectrum": {"note": "Near and below the gap it includes the defect states that so fast a quench leaves.", "photon_energy_ev": [4.7, 5.2, 5.7, 6.2, 6.7, 7.2, 7.7, 8.2, 8.7], "epsilon_2": [0.0, 0.001, 0.037, 0.275, 1.066, 2.261, 3.445, 4.202, 4.483]}, "notes_on_the_results": {"remarks": ["HSE06's highest filled and lowest empty levels at Γ, which may be a defect's, lie 5.37, 5.48, 5.13, 5.62 eV apart in the cells. It puts the six levels on each side of the gap 1.25 eV further apart, on average, than r²SCAN does.", "Tauc's line is fitted to the cells' mean r²SCAN spectrum of independent electrons, raised by that much, where α is 30,000 to 200,000 cm⁻¹. α first reaches 10,000 cm⁻¹ at 5.90 eV and 100,000 cm⁻¹ at 6.55 eV.", "The cells' own indices are 1.956, 1.990, 1.990, 1.989, and those cells' mean density is 7.583 g/cm³."]}, "run_times": ["melt and quench on the learned potential PET-MAD-S 1.6 (with VASP's single points, to correct its pressure), 6 runs (102 atoms): 9,183 to 26,811 s each on 4 vCPUs (AMD EPYC).", "r²SCAN+rVV10 relaxation in VASP, 6 runs (102 atoms): 401 to 1,119 s each on 16 vCPUs (AMD EPYC, Intel Xeon).", "r²SCAN response to a field in VASP, 4 runs (102 atoms): 1,746 to 4,422 s each on 16 vCPUs (AMD EPYC, Intel Xeon).", "r²SCAN+rVV10 force constants in VASP, 4 runs (102 atoms): 699 to 1,296 s each on 16 vCPUs (AMD EPYC, Intel Xeon).", "r²SCAN+rVV10 elastic constants in VASP, 6 runs (102 atoms): 1,712 to 2,315 s each on 16 vCPUs (AMD EPYC, Intel Xeon).", "HSE06 levels in VASP, 4 runs (102 atoms): 267 to 445 s each on 16 vCPUs (AMD EPYC).", "r²SCAN optical spectrum in VASP, 4 runs (102 atoms): 586 to 1,234 s each on 16 vCPUs (AMD EPYC, Intel Xeon)."]}